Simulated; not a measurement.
{"step": "SiH3OC(CH3)(CHC(CH3)(O))* → SiH2OC(CH3)(CHC(CH3)(O))* + H*", "face": "Co(0001)", "about": "Part of a network of reactions for the thermal atomic layer deposition of Co on itself. The slab was cut from the crystal at rev-vdW-DF2's lattice (a = 2.478, c = 4.003 Å), and is 6.0 Å thick, with its lowest 50% of atoms held. It's a magnet in rev-vdW-DF2, with up to 1.7 μB on an atom, and the learned potentials that proposed its structures take no spin. In rev-vdW-DF2's tests of this slab with Cl, CO and an adatom, a finer k-mesh than the energies' moved an energy of adsorption by up to 0.02 eV (1.2%), a wider cell (where the site was the same) by 0.01 eV (0.7%), and more held layers by 0.02 eV (0.9%), where the percentages are of those energies' mean size. r²SCAN+rVV10 makes the clean slab a stronger magnet than rev-vdW-DF2 does (1.80 μB an atom against 1.67), and can stand apart on it: counted from CH₄ and H₂, it puts a C atom 0.67 eV higher, against at most 0.13 on the pure metals without spin.", "method": "Plane-wave PAW DFT in our DFT code. rev-vdW-DF2 made the structures and vibrations, from starts that learned potentials proposed, and r²SCAN+rVV10, optB88-vdW and RPBE are single points on those structures. optB88-vdW is close kin to rev-vdW-DF2, so their agreement shows little, and RPBE has no dispersion, so it binds large fragments too weakly. A star marks what is adsorbed. Each fragment is alone in its cell on a clean face, where a film that grows is crowded and rough. Energies are electronic, with no zero-point energy unless they say so. The slab is Co64, with its lowest 32 atoms held, in a cell of 0.85 nm² by 27.5 Å, with a dipole correction. Its k-mesh is 2×2 shifted for structures and 3×3 shifted for energies, which are extrapolated from a Gaussian smearing of 0.2 eV. Each energy had a search for lower electronic states. rev-vdW-DF2's also tested for a magnet, and the other methods have spin only where it found one. Wavenumbers are with the slab held still, so by the reduced mass the stretch of a bond to one of its atoms is too low, by up to about half where that atom is much the lighter. Reactants and products are each at their lowest found, and apart, from runs that aren't among those timed here. For a metal complex that any cycle doses, a whole silane, H2, O2, O3 and N2O, that is only among the forms in which it lands from the gas. Free molecules and solids were relaxed in rev-vdW-DF2 too, in cells and meshes of their own, and each method has one cutoff for them and the slab. Atoms count as bonded within 1.22 times the sum of their covalent radii plus 0.1 Å, and hollows of different stacking aren't told apart.", "search": "The learned potential PET-MAD began 18 scans and 40 guesses with the bonds half made, and refined the lowest, which it also tried at 24 other places. Another learned potential climbed from 32 copies of the lowest tops. DFT tried 2 of the lowest paths, and a lower one may exist. Moves between sites and conformers are taken to be faster than the step. One calculator jumped between all these structures, which is the likely cause of any warning on its trajectory's energy.", "known_errors": ["Against 15 barriers of small molecules on Ru, Rh, Ir and NiAl, derived from measurements (three are those of functionals that match molecular beams, one of them RPBE), the mean absolute error was 0.41 eV (46% of the mean size) in rev-vdW-DF2, 0.50 (55%) in r²SCAN+rVV10, 0.35 (39%) in optB88-vdW and 0.16 (18%) in RPBE. On average rev-vdW-DF2 put the 7 from the gas 0.56 eV (77%) too low, the 5 splittings on the surface 0.29 eV (31%) too low and the 3 recombinations 0.28 eV (22%) too high. In rev-vdW-DF2, 29 differences between them of over 0.2 eV (0.87 on average) were 58% off, and 86% had the right sign. So rev-vdW-DF2 missed our pass mark (0.2 eV and 25%, with differences under 50% off and 85% right in sign). RPBE met it. Trends between faces are barely tested. No measured case had a halogen, a precursor or a large ligand, or was on Mo or a silicide.", "A random 162 steps were searched again on PET-MAD alone, about three times as hard and from another seed. In rev-vdW-DF2 its top was over 0.1 eV lower (about 14% of a typical barrier) in 24, and that much higher in 11. Only 10 of the lower ones were converged saddles that lead to the products, and those were at most 0.5 eV lower.", "As a test of the program alone, VASP made r²SCAN+rVV10 single points on the same structures for 1099 steps of smaller fragments without spin. Its barriers differed from our DFT code's by a mean 0.004 eV (0.6% of their mean size), and by at most 0.03."], "outcome": "On the lowest proposed path DFT couldn't converge this step's saddle, so the barrier is only an estimate, which may be too high or too low. The top is no stationary point: DFT relaxed it with its reacting coordinates held where PET-MAD's path was highest, and with springs on any other bond within the adsorbate that was about to part. Its distances from the slab were held too, as a first relaxation slid away from that point or was otherwise unsound. ", "reaction_energy_eV": {"rev-vdW-DF2": -2.36, "r²SCAN+rVV10": -2.37, "optB88-vdW": -1.95, "RPBE": -1.29, "range": "1.08 eV, 54% of their mean size (0.42 eV without RPBE)", "signs": "agree"}, "in_rev-vdW-DF2": {"apart": {"SiH3OC(CH3)(CHC(CH3)(O))*": "O to 2 Co", "SiH2OC(CH3)(CHC(CH3)(O))*": "C to 1 Co (×2); O to 2 Co; C to 3 Co; Si to 3 Co; H to 1 Co", "H*": "H to 3 Co"}, "at_the_top": {"bonds_to_the_slab_Å": {"O6–Co(s)": [1.97, 2.06]}, "own_bonds_Å": {"C1–C5": 1.49, "C5–O6": 1.29, "C5–C7": 1.41, "C7–C9": 1.38, "C9–C10": 1.47, "C9–O14": 1.35, "O14–Si15": 1.68, "Si15–H16": 1.49, "Si15–H17": 1.48, "Si15–H18": 1.48}, "bader_charge_e": -0.22, "bader_charges_e": {"C1": -0.01, "C5": 0.71, "O6": -1.16, "C7": -0.03, "C9": 0.56, "C10": 0.01, "O14": -1.35, "Si15": 2.8}, "work_function_eV": {"clean": 5.21, "with_it": 3.46}, "d_band_centre_of_the_bonded_atoms_when_clean_eV": -1.39, "moment_of_the_cell_μB": {"clean": 106.89, "with_it": 106.49}, "largest_move_of_a_slab_atom_Å": 0.11, "structure_Å": "C1 0.00 0.00 3.03; H2 -0.14 1.09 2.91; H3 -0.37 -0.32 4.01; H4 -0.63 -0.46 2.23; C5 1.42 -0.36 2.80; O6 1.95 -0.03 1.67; C7 2.16 -1.05 3.79; H8 1.56 -1.44 4.62; C9 3.52 -1.24 3.85; C10 4.53 -0.65 2.95; H11 4.22 0.32 2.54; H12 5.50 -0.57 3.45; H13 4.68 -1.35 2.08; O14 4.06 -2.03 4.80; Si15 3.27 -3.15 5.77; H16 2.45 -4.05 4.92; H17 4.36 -3.86 6.47; H18 2.40 -2.46 6.75; Co(s) 2.46 -1.23 0.06; Co(s) 1.21 0.91 0.11"}}, "notes": ["SiH3OC(CH3)(CHC(CH3)(O))* is taken as it lands from the gas, with no full bond from its Si to the slab. A form with one may be much lower, and may be the one in which it lands on another face.", "Past the top further bonds part, to give SiHOC(CH3)(CHC(CH3)(O))* + 2 H*, so the path doesn't end at the equation's products, and any backward rate follows only from detailed balance.", "In RPBE the reactant lies above the free molecule at this structure, so that method's rates here mean little."], "doubts": ["Some of these results are doubtful; see the notes after them."], "notes_on_the_results": {"doubts": ["On PET-MAD the molecule broke as it landed in 100 of 112 tries, so it probably also has a faster way to split than this one."]}, "run_times": ["a search for a fragment's poses with the learned potential PET-MAD (82 atoms): 1,326 s on 16 vCPUs (AMD EPYC).", "a search for a step's saddles with the learned potential PET-MAD (82 atoms): 2,785 s on 16 vCPUs (AMD EPYC).", "rev-vdW-DF2 search for a saddle and its ends in our DFT code, with the learned potential PET-MAD choosing the steps, 3 runs (82 atoms): 505 to 8,163 s each on 16 vCPUs (AMD EPYC, Intel Xeon).", "rev-vdW-DF2 relaxation of a slab in our DFT code (64 atoms): 82 s on 16 vCPUs (Intel Xeon).", "rev-vdW-DF2 single point on a slab in our DFT code, with a search for lower electronic states, 3 runs (64 to 82 atoms): 202 to 937 s each on 16 vCPUs (AMD EPYC, Intel Xeon).", "r²SCAN+rVV10 single point on a slab in our DFT code, with a search for lower electronic states, 2 runs (64 to 82 atoms): 370 s each on 16 vCPUs (AMD EPYC, Intel Xeon).", "optB88-vdW single point on a slab in our DFT code, with a search for lower electronic states, 2 runs (64 to 82 atoms): 180 to 197 s each on 16 vCPUs (AMD EPYC).", "RPBE single point on a slab in our DFT code, with a search for lower electronic states, 2 runs (64 to 82 atoms): 364 to 527 s each on 16 vCPUs (Intel Xeon).", "searches for saddles and their ends with a learned potential, and not DFT (82 atoms): 21 s on one shared H100.", "rev-vdW-DF2 relaxation of a held top in our DFT code, with the learned potential PET-MAD choosing the steps, 2 runs (82 atoms): 208 to 225 s each on 16 vCPUs (AMD EPYC, Intel Xeon).", "rev-vdW-DF2 force constants of an adsorbate by finite differences in our DFT code, 3 runs (82 atoms): 850 to 1,601 s each on 16 vCPUs (AMD EPYC, Intel Xeon)."]}